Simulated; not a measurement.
{"formula": "Ba3Al2As4", "space_group": "Pnma", "property": "effective masses", "method": {"name": "r²SCAN+rVV10 without spin–orbit coupling or phonons, as the bare bands' conductivity masses, averaged over each edge's carriers at 300 K", "program": "The DFT code and BoltzTraP2 26.3.1", "known_error": "In our tests against HSE06 with spin–orbit coupling, r²SCAN's mean masses were 8% off for the electrons of 12 semiconductors and 13% off for the holes of nine, which were mostly too light."}, "notes": ["A carrier's mass is the harmonic mean over directions.", "The distance to the next band is the least at one k-point, among the states within 0.1 eV of the edge.", "The remaining notes are on the crystal's structure and ground state.", "The gap in r²SCAN+rVV10 is typically 20 to 30% too narrow, by our tests."], "values": {"electron_mass_mₑ": 1.1, "electron_masses_by_direction_mₑ": {"along a": 0.48, "along b": 2.9, "along c": 4.7}, "electron_density_of_states_mass_mₑ": 1.5, "effective_density_of_conduction_states_at_300_K_per_cm3": 4.7e+19, "conduction_bottom_at": "Γ", "distance_to_the_next_conduction_band_eV": 0.0, "hole_mass_mₑ": 1.3, "hole_masses_by_direction_mₑ": {"along a": 0.91, "along c": 1.4, "along b": 2.0}, "hole_density_of_states_mass_mₑ": 1.5, "effective_density_of_valence_states_at_300_K_per_cm3": 4.7e+19, "valence_top_at": "Γ", "distance_to_the_next_valence_band_eV": 0.0}, "structure": {"cell": {"a": 7.441, "b": 11.796, "c": 11.88}, "sites": [["Ba", "4c", 0.0934, 0.25, 0.2384], ["Ba", "8d", 0.0807, 0.076, 0.8622], ["Al", "8d", 0.0593, 0.1256, 0.5374], ["As", "4c", 0.3148, 0.25, 0.4721], ["As", "4c", 0.4075, 0.25, 0.8258], ["As", "8d", 0.158, 0.559, 0.6136]], "relaxed_in": "r²SCAN+rVV10", "starting_structure": "a calculated one from the Materials Project"}, "ground_state": {"method": "r²SCAN+rVV10", "program": "dft", "energy_above_hull_meV_per_atom": 0, "magnetic_order": "none"}, "notes_on_the_results": {"notes": ["The remaining notes are on the crystal's structure and ground state.", "An estimate puts this formula's other structure higher. It rests on a stored DFT result in the DFT code's r²SCAN, shifted by a fit to the scale of the DFT code's r²SCAN+rVV10. Only the shift depends on a structure that a learned potential relaxed."]}, "run_times": {"this_property": ["r²SCAN+rVV10 single point with band energies, 6 runs (36 atoms, 12 k-points): from 22 s (bands at 16 k-points) to 2.8 min (bands at 320 k-points) on 16 vCPUs (AMD EPYC), summing to 11 min.", "BoltzTraP2, band interpolation and Boltzmann transport (36 atoms, 12 bands, 483 irreducible k-points): 9 s on 4 vCPUs (AMD EPYC).", "Together these used 2.8 vCPU-hours."]}}